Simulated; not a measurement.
{"subject": "a clean grain boundary", "material": "Ag (fcc)", "boundary": "Σ9 (111)/(-1-15)[1-10] asymmetric tilt boundary", "method": "Plane-wave PAW DFT in our DFT code, at 0 K, without vibrations or spin–orbit coupling. The cell is a periodic bicrystal of 39 atoms, with two equivalent boundaries about 16 Å apart. r²SCAN relaxed its atoms (to 0.01 eV/Å, from a shaken start in place of the program's test for saddles) and its third vector, with the other two held at r²SCAN's bulk lattice. The boundary's energy is the bicrystal's excess over the perfect crystal, on the same k-points in the plane. The work of separation is the energy to part one boundary into two faces in the same repeat, so it has no plastic work and no larger reconstruction. The faces are as the cut leaves them, and may keep part of the boundary. r²SCAN relaxed the faces on a coarser mesh, and their energy is on the bicrystal's. The values in PBEsol and RPBE are single points on r²SCAN's structures, scaled evenly to each method's own bulk volume. The bicrystal's mesh has 208 k-points, a Gaussian smearing of 0.15 eV is extrapolated to none, and the smooth cutoff's middle is 450 eV in r²SCAN, 450 eV in PBEsol and 450 eV in RPBE. The search for lower electronic states was on for these energies.", "search": "Potentials only proposed the structures. 3,441 trials, many with annealing, varied the grains' slide and the boundary's number of atoms, in repeats of up to 3 coincidence cells. Most ran on the learned potential NEP89, and the learned potential PET-MAD ranked the best. The first two searches, which were independent, ended on the same energy. r²SCAN relaxed 4 candidates, and this is the lowest that ended soundly, or the simplest within 0.003 J/m² plus 0.7% of it. The cut is the weakest that the potential found among 16 flat and wavy ones, with the two weakest compared in r²SCAN.", "lab_check": "This sort missed its lab check, of clean boundaries in metals. The median of three of our higher-energy boundaries stood for a polycrystal. The energies were measured hot, and ours are at 0 K. Works of separation are unchecked.", "our_tests": "These are of samples from all our crystals. Of 62 boundaries searched again, about three times as long and from other seeds, 4 fell by 3 to 5% in energy and no other by over 1%. In 30, grains 1.7 times as thick changed the energy by 1.3% on average (at most 6.5%), and the excess volume by 0.03 Å (10% of its mean). Relaxing 13 again, with no symmetry and the program's own tolerances and test for saddles, left 12 within 0.5%, while one grain of the other transformed. On six, VASP's r²SCAN was within 3% of our DFT code's in the work of separation, and in the energy within 4%, or 0.003 J/m² for a twin of 0.02.", "doubts": ["Some of these results are doubtful; see the notes after them."], "geometry": {"disorientation_deg": 38.9, "lower_grain's_directions": {"x": "[1-10]", "y": "[11-2]"}, "r²SCAN_lattice_constants_A": [4.105, 4.105, 4.105], "in_series": ["the misorientation of the (114) twin, on other planes through [1-10], at 35.3° (the plane's inclination to (114))"]}, "boundary_energy_J_m2": {"r²SCAN": 0.416, "PBEsol": 0.503, "RPBE": 0.331}, "work_of_separation_J_m2": {"r²SCAN": 1.6, "PBEsol": 1.74, "RPBE": 0.91}, "agreement": "The methods agree on the sign of the boundary's energy, and span 41% of r²SCAN's value. The methods agree on the sign of the work of separation, and span 52% of r²SCAN's value.", "r²SCAN_plain_faces": {"about": "r²SCAN relaxed the perfect crystal's slab, 14 Å thick or more and in its smallest repeat, at the flat cut on this plane that the potential found weakest. Where the grains' planes differ, it's the mean of their two slabs. The work to those faces is the work of that cleaving less the boundary's energy.", "work_of_cleaving_the_perfect_crystal_J_m2": 2.02, "work_of_separation_to_those_faces_J_m2": 1.6}, "r²SCAN_form": {"about": "A bond joins atoms within 3.5 Å. An atom is disturbed if its nearest shells, of twelve or more atoms, lie, as a root mean square, over a tenth of the shortest bond from their places in either grain. A hole's radius is the distance from its middle to the nearest nucleus. Counts are for one boundary.", "excess_volume_A3_per_A2": 0.23, "repeat_in_coincidence_cells": 1, "repeat's_area_A2": 21.9, "the_boundary's_plane_is": "no mirror or glide plane", "disturbed_atoms_per_nm2": 50.2, "net_bonds_missing_per_nm2": 9.1, "bonds_cut_in_separation_per_nm2": 41.1, "shortest_distances_A": {"bicrystal": {"Ag–Ag": 2.77}, "bulk": {"Ag–Ag": 2.9}}, "roomiest_hole's_radius_A": {"bicrystal": 2.18, "bulk": 2.05}}, "r²SCAN_sites": {"about": "The 12 most disturbed of the boundary's unlike sites, and then the bulk's.", "columns": ["element", "height_over_the_boundary_A", "in_each_repeat", "bonds", "shortest_bond_A", "mean_bond_A", "voronoi_volume_A3", "bader_charge_e"], "rows": [["Ag", -0.82, 1, 12, 2.84, 2.91, 17.4, 0.0], ["Ag", 1.54, 1, 11, 2.78, 2.9, 18.0, 0.0], ["Ag", -0.92, 1, 11, 2.78, 2.86, 17.1, -0.01], ["Ag", -0.56, 1, 12, 2.82, 2.98, 18.5, 0.01], ["Ag", 1.38, 1, 11, 2.78, 2.88, 17.5, -0.02], ["Ag", -3.07, 1, 12, 2.84, 2.93, 17.8, 0.01], ["Ag", -3.21, 1, 12, 2.82, 2.9, 17.2, -0.01], ["Ag", -3.2, 1, 12, 2.87, 2.9, 17.3, 0.0], ["Ag", 3.63, 1, 11, 2.78, 2.88, 17.3, -0.02], ["Ag", 2.19, 1, 13, 2.9, 3.05, 19.1, 0.01], ["Ag", 4.18, 1, 11, 2.77, 2.89, 17.8, 0.0], ["Ag", 4.82, 1, 12, 2.77, 2.95, 18.0, 0.01], ["Ag", "bulk", null, 12, 2.9, 2.9, 17.3, 0.0]]}, "r²SCAN_other_forms": [{"repeat_in_coincidence_cells": 1, "boundary_energy_J_m2": 0.419, "excess_volume_A3_per_A2": 0.26}, {"repeat_in_coincidence_cells": 1, "boundary_energy_J_m2": 0.435, "excess_volume_A3_per_A2": 0.31}], "r²SCAN_structure": {"about": "The relaxed bicrystal, in Cartesian Å. One boundary lies at z = 15.64, and the other at about 0.", "cell": [[2.903, 0.0, 0.0], [1.451, 7.541, 0.0], [0.0, -3.62, 31.276]], "atoms": ["Ag 0.73 2.06 0.37", "Ag 2.18 4.63 0.64", "Ag 3.63 7.18 0.74", "Ag 2.18 2.90 2.89", "Ag 3.63 5.42 3.02", "Ag 0.73 0.43 3.03", "Ag 0.73 2.10 5.33", "Ag 2.18 4.59 5.36", "Ag 2.18 -0.43 5.38", "Ag 2.18 1.27 7.71", "Ag 3.63 3.77 7.73", "Ag 2.18 6.28 7.74", "Ag 0.73 0.43 10.07", "Ag 2.18 2.95 10.10", "Ag 3.63 5.44 10.12", "Ag 2.18 -0.43 12.43", "Ag 0.73 2.12 12.43", "Ag 2.18 4.64 12.57", "Ag 0.73 0.37 14.72", "Ag 2.18 2.91 14.82", "Ag 3.63 5.48 15.08", "Ag 2.18 0.95 17.02", "Ag 3.63 3.59 17.18", "Ag 0.73 -1.43 17.83", "Ag 3.63 1.69 19.26", "Ag 3.63 4.46 19.82", "Ag 2.18 -0.39 20.46", "Ag 2.18 2.56 21.52", "Ag 0.73 -2.23 22.19", "Ag 0.73 0.52 22.86", "Ag 3.63 3.40 23.87", "Ag 2.18 -1.39 24.55", "Ag 2.18 1.36 25.21", "Ag 2.18 4.31 26.27", "Ag 0.73 -0.54 26.91", "Ag 3.63 2.23 27.47", "Ag 2.18 -2.19 28.90", "Ag 0.73 0.33 29.55", "Ag 2.18 2.97 29.71"]}, "notes_on_the_results": {"doubts": ["The grains are distorted even in their middles (an atom's neighbours lie up to 0.14 Å from their places), so the two boundaries interact. ", "Its other forms may differ from it only in their grains' thickness."]}, "run_times": ["search for the boundary's low forms, on the learned potential NEP89 (in LAMMPS) and the learned potential PET-MAD, 2 runs: 499 to 896 s each on 16 vCPUs (AMD EPYC, Intel Xeon).", "r²SCAN relaxation of the bulk, in our DFT code (1 atoms): 17 s on 16 vCPUs (AMD EPYC).", "r²SCAN relaxation of one form of the boundary, with single points of it and of the perfect crystal, in our DFT code, 3 runs (36 to 39 atoms): 281 to 565 s each on 16 vCPUs (Intel Xeon 6975P-C, Intel Xeon Platinum 8375C).", "r²SCAN relaxation of one form of the boundary, with single points of it and of the perfect crystal, in our DFT code (34 atoms): 1,360 s on 8 vCPUs (Intel Xeon).", "r²SCAN single points of the bicrystal and the perfect crystal, in our DFT code, 3 runs (18 to 20 atoms): 1,186 to 1,944 s each on 16 vCPUs (AMD EPYC, Intel Xeon).", "search for the weakest cut, on the learned potential PET-MAD (39 atoms): 80 s on 16 vCPUs (AMD EPYC).", "r²SCAN relaxation and single point of the cleaved cell, in our DFT code, 2 runs (39 atoms): 445 to 859 s each on 16 vCPUs (AMD EPYC, Intel Xeon).", "PBEsol relaxation of the bulk, in our DFT code (1 atoms): 20 s on 16 vCPUs (AMD EPYC).", "PBEsol single points of the bicrystal and the perfect crystal, in our DFT code (20 atoms): 1,028 s on 16 vCPUs (Intel Xeon).", "PBEsol single point of the cleaved cell, in our DFT code (39 atoms): 399 s on 16 vCPUs (Intel Xeon).", "RPBE relaxation of the bulk, in our DFT code (1 atoms): 13 s on 16 vCPUs (AMD EPYC).", "RPBE single points of the bicrystal and the perfect crystal, in our DFT code (20 atoms): 545 s on 16 vCPUs (Intel Xeon).", "RPBE single point of the cleaved cell, in our DFT code (39 atoms): 516 s on 16 vCPUs (Intel Xeon).", "search for the perfect crystal's weakest flat cut, on the learned potential PET-MAD (6 atoms): 24 s on 8 vCPUs (AMD EPYC).", "r²SCAN relaxation and single point of the cleaved cell, in our DFT code, 2 runs (6 to 18 atoms): 82 to 356 s each on 8 vCPUs (Intel Xeon)."]}